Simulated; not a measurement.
{"formula": "La4Rh2Pd5", "space_group": "P2/m", "property": "optical response and colour of a metal", "method": {"name": "r²SCAN", "program": "dft", "known_error": "In our tests on 21 metals, its reflectance near 633 nm missed the measured one by 4 percentage points in the median, but by 19 to 28 in copper, TiN and AuAl₂, and in an earlier test by 38 in VN."}, "notes": ["The spectrum is that of independent particles, without local fields or spin–orbit coupling. The free electrons' damping isn't calculated, but taken as 0.1 eV. The transitions between bands are smeared by 0.1 eV, and their lifetimes, which would smooth peaks and dips, are left out.", "A reflectance is a flat surface's at normal incidence, and the colour is that of its mirror reflection in daylight. They and ε are means over polarisations. The film is free-standing and has that mean ε, and the sunlight is AM1.5G. The sphere is far smaller than the wavelength, and a value for a range is a mean over photon energy.", "r²SCAN misplaces the f levels of La, so the transitions from or to them are unreliable.", "The lowest plasmon is taken as the first energy at which ε₁ rises through zero with an ε₂ under 2, or under 5 if that zero is sharp. The strongest peak of energy loss can lie far higher. Over 8 eV ε₁ often grazes zero, so the plasmon can be many eV wide, and another zero could have counted. Its energy hasn't been tested against measurement."], "values": {"unscreened_plasma_energy_of_free_electrons_eV": 2.82, "least_unscreened_plasma_energy_over_polarisations_eV": 2.63, "polarisation_of_plasmon_and_onset": "in the direction in which the crystal conducts best", "lowest_plasmon_eV": 10.26, "interband_onset_eV": null, "reflectance_percent": {"450 nm": 47, "550 nm": 48, "633 nm": 49, "650 nm": 49}, "permittivity_at_633_nm": {"ε1": 6.4, "ε2": 19}, "interband_ε2": {"0.5 eV": 49, "0.75 eV": 31, "1 eV": 20, "1.25 eV": 19, "1.5 eV": 20, "2 eV": 19, "3 eV": 16, "5 eV": 8.7}, "colour_CIELAB": {"L*": 75, "a*": 0, "b*": 1, "C*": 1}, "sunlight_absorbed_by_an_opaque_piece_percent": 49, "daylight_through_a_10_nm_film_percent": 24, "width_of_hyperbolic_range_eV": 0.0, "absorption_of_a_small_sphere_in_water_um2_per_um3": {"400 to 700 nm": 13, "700 to 1350 nm": 5.5}, "mean_interband_ε2_from_800_to_2500_nm": 26}, "structure": {"cell": {"a": 7.19, "b": 4.016, "c": 8.383, "beta": 95.42}, "sites": [["La", "2m", 0.2603, 0, 0.6003], ["La", "2m", 0.2668, 0, 0.1301], ["Rh", "2n", 0.4051, 0.5, 0.3533], ["Pd", "1b", 0, 0.5, 0], ["Pd", "2n", 0.017, 0.5, 0.3281], ["Pd", "2n", 0.3412, 0.5, 0.8736]], "relaxed_in": "r²SCAN", "starting_structure": "a calculated one from the Alexandria database"}, "ground_state": {"method": "r²SCAN", "program": "dft", "energy_above_hull_meV_per_atom": 42, "magnetic_order": "none"}, "notes_on_the_results": {"notes": ["The free electrons' plasma energy is 2.82 eV (3.1 along c, 2.7 perpendicular to the bc plane and 2.6 along b). The plasmon is given for light polarised in the direction in which the crystal conducts best. That polarisation's ε₁ first rises through zero at 1.08 eV, but with an ε₂ of 19 that is too damped to count as a plasmon. The lowest zero that is sharp, or has little loss, is the plasmon at 10.26 eV.", "For light polarised in the direction in which the crystal conducts best, the ε₂ of the transitions between bands is already over 1 at 0.3 eV, the lowest energy that is looked at, so no onset is given. A clear window, in which it stays under 1 just above the plasmon, is looked for only where the plasmon lies under 5 eV.", "At 633 nm, depending on the polarisation, the reflectance runs from 46 to 51%, a contrast of 6 points by the unrounded values.", "The absorption of a small sphere of it in water has no strong, clear peak between 0.5 and 5 eV, but rises to 62 μm² per μm³ by 5 eV. The sphere's plasmon needs ε₁ near −3.5 and a small ε₂.", "From 3.28 eV to 3.91 eV, ε₁ is negative for one polarisation and positive for another, and that is the widest of several such stretches. But to count as hyperbolic it has to be larger in size than ε₂ in both, and no such range is 0.05 eV wide. Within that stretch it comes nearest at 3.42 eV, where ε is −2.1 + 16i perpendicular to the ab plane and 2.3 + 17i along b."]}, "run_times": {"this_property": ["r²SCAN single point with independent-particle optics (11 atoms, 252 k-points, 238 bands, k·p interpolation between the k-points): 1.7 min on 16 vCPUs (AMD EPYC)."]}}